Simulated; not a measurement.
{"formula": "C12H14AgF6N6Sb", "space_group": "C2/c", "property": "magnetic ground state among collinear orders", "method": {"name": "r²SCAN+rVV10", "program": "dft", "known_error": "On insulators without a U in our tests, it told rightly whether a magnet has a net moment or is an antiferromagnet in 124 of 135, missed measured ordered moments by 0.4 μB on average, and gave an order to 9 of 22 that really have none. Its competing phases and elements may have used any of our builds. Put on one zero, their energies agreed within 0.13 meV per atom in nine of ten, but about one magnetic run in fifty ended in another state."}, "notes": ["The values leave out spin–orbit coupling.", "r²SCAN+rVV10 puts Cu's and Ag's filled d levels too high, so such a compound's gap is typically 0.6 to 1.1 eV too narrow, and can close."], "values": {"magnetic_order": "none", "kind_of_order_is_decided_in_this_method": true, "net_moment_μB_per_formula_unit": 0.0}, "structure": {"cell": {"a": 15.161, "b": 6.679, "c": 15.936, "beta": 107.02}, "sites": [["Ag", "4c", 0.25, 0.25, 0], ["Sb", "4e", 0, 0.5571, 0.25], ["C", "8f", 0.0418, 0.042, 0.4331], ["C", "8f", 0.0558, 0.1133, 0.0736], ["C", "8f", 0.1505, 0.18, 0.5674], ["C", "8f", 0.1653, 0.3552, 0.5235], ["C", "8f", 0.231, 0.0317, 0.3483], ["C", "8f", 0.2497, 0.2006, 0.3061], ["N", "8f", 0.0971, 0.0251, 0.5246], ["N", "8f", 0.1921, 0.1582, 0.6536], ["N", "8f", 0.2242, 0.4946, 0.5662], ["H", "8f", 0.0376, 0.1072, 0.9042], ["H", "8f", 0.0541, 0.2628, 0.0452], ["H", "8f", 0.0743, 0.1387, 0.3961], ["H", "8f", 0.0971, 0.1173, 0.1419], ["H", "8f", 0.1299, 0.3854, 0.4553], ["H", "8f", 0.1822, 0.0812, 0.815], ["H", "8f", 0.2165, 0.2201, 0.2365], ["F", "4e", 0, 0.2739, 0.25], ["F", "4e", 0, 0.8401, 0.25], ["F", "8f", 0.0349, 0.4483, 0.645], ["F", "8f", 0.1254, 0.4381, 0.82]], "relaxed_in": "r²SCAN+rVV10", "starting_structure": "a measured one from the Crystallography Open Database"}, "ground_state": {"method": "r²SCAN+rVV10", "program": "dft", "energy_above_hull_meV_per_atom": 241}, "notes_on_the_results": {"notes": ["Its volume ends 5% smaller than in the measured structure from which it began. The calculation leaves out thermal and zero-point expansion.", "No moments survive from a start with parallel spins."]}}